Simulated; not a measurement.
{"material": "amorphous SiO₂/largely crystalline HfO₂ with an oxide layer of 50% Be and 50% Ho, at 10.9×10¹⁴ cations/cm²", "family": "thinner and thicker dipole layers between amorphous silica and largely crystalline hafnia", "design": {"dopant": "Ho", "codopant": "Be", "share": 50, "cations": 12}, "added_cations_1e14_per_cm2": {"Be": 5.44, "Ho": 5.44}, "method": "Learned potentials made this structure. NEP89 quenched the two films, and PET-MAD relaxed them, and then, with every mass set to 25 u, melted the middle of the stack at 5000 K, held it at 3200 K for 4.5 ps, cooled it to 1400 K in 9 ps and then to 100 K, and relaxed it. r²SCAN in our DFT code at 500 eV (PAW, Γ point, dipole correction) then relaxed it for up to 12 steps, towards 0.12 eV/Å. Atoms tagged 0 stayed where the potentials put them, and those tagged 2 moved as one body. The undoped stacks' and crystalline oxides' values were calculated beforehand in our DFT code, with the same PAW files. A threshold shift is the vacuum step of a blank, which is the same stack with a layer of HfO₂, less this stack's. The learned potential is poor for open 4f shells, so it melted Y in place of Ho, and only the DFT relaxation tells the two apart. There Ho is trivalent, with its 4f electrons held in the core, so their levels are left out of the gap. The blank's layer has as many cations as this one. What HSE06 adds to the blank is taken from a blank with eight. No cell was tested for whether bonds still join the silica to the hafnia.", "check_against_measurements": "At this dose the method failed its check. With La, Al and Y, mean shifts from the blank were 0.37 V off, where predicting no shift gives 0.29, though the three came out in the measured order. From the stack with no layer, which wasn't the check's zero, they were 0.20 V off. The measured values were interpolated or scaled from other doses, and the other elements and quantities are unchecked at this one. No measured shift was compared for Be. No measured shift was compared for Ho.", "limits": "There is no silicon channel, gate metal or fixed charge, and the layer was put at the interface by hand. The potentials have no explicit long-range electrostatics. PET-MAD's energies favour large dipoles more than r²SCAN's do, so it probably exaggerates differences between layers. The slab's free faces can set its gap. The melt's height is fixed by an assumed volume for each oxide, which the added thickness mostly repeats.", "note": "This is one small glass. Its step scatters from glass to glass by 0.6 to 1.2 V, depending on the layer, so only the mean of many is a prediction. A state's shares are as our DFT code divides it among the atoms, and another division would give other shares.", "caution": "Some of these results are doubtful; see the notes after them.", "zero_of_the_shifts": "The blank only adds HfO₂ to HfO₂, which should shift nothing, yet its vacuum step lies 0.41 ± 0.05 V from that of the stack with no layer, for an unknown cause. So the zero of these shifts is unsure by about that much, and those from the blank were mostly more negative than the measured ones. This layer's mean shift is negative from the blank and positive from the stack with no layer, so the calculation doesn't show which way it moves a threshold.", "threshold_shift_of_all_cells_V": {"mean": -0.375, "standard_error": 0.075, "cells": 128, "mean_from_the_stack_with_no_layer": 0.035}, "r2SCAN": {"vacuum_step_hafnia_less_silica_eV": -1.636, "slab_gap_eV": 3.991, "highest_filled_state_shares": {"O": 0.95, "Si": 0.03, "Hf": 0.0, "Be": 0.0, "Ho": 0.01}, "lowest_empty_state_shares": {"O": 0.4, "Si": 0.0, "Hf": 0.6, "Be": 0.0, "Ho": 0.0}, "threshold_shift_V": 0.351, "largest_force_left_eV_per_angstrom": 0.3, "dopants": {"Be": {"effective_coordination_number": 3.03, "oxygen_bond_angstrom": 1.553, "share_of_its_oxygens_on_Si": 0.27, "share_of_its_oxygens_on_Hf": 0.47}, "Ho": {"effective_coordination_number": 4.59, "oxygen_bond_angstrom": 2.201, "share_of_its_oxygens_on_Si": 0.56, "share_of_its_oxygens_on_Hf": 0.32}}, "Si_O_Si_bridges": 42, "oxygens_on_one_Si": 12, "O_O_bonds": 0}, "structure_from_the_learned_potentials": {"cell_angstrom": [10.5, 10.5, 29.0], "elements": "O O Si Si Si Si O Si O O O Si O O O O O O O O Si Si Si Si O O O O O O O Si O O O O O O Si O Si O O O Si Si Si Si O O Si Si Si O O O Si O O O O O O Si Si Si O O O O O O Hf O O O Hf O Hf O O Hf Hf O Hf O O O O Hf O Hf Hf O O O O O O O O O O O O O O O O Hf O O Hf Hf O Hf O O O O Hf Hf Hf O Hf Hf Hf Hf O O O O O O Hf O O O O Hf Hf O O Hf O O Be Ho Ho Ho Ho Ho O Be O O O O Ho O O O Be O O Be Be O O O Be", "tags": "010000111110011101010010010000100010011011011011111011111011000100110000112111222221222122211122112221212111111212222112121212211211222112112121111111111111111111111111111", "positions_angstrom": [[1.488, 1.186, 6.818], [3.767, 1.401, 9.953], [5.208, 3.607, 6.162], [2.001, 6.512, 8.383], [0.108, 1.765, 7.513], [2.524, 10.424, 6.592], [8.83, 3.398, 11.501], [7.195, 10.441, 12.338], [10.231, 0.983, 11.638], [2.041, 3.171, 10.962], [6.576, 1.458, 12.417], [10.142, 4.735, 7.812], [2.964, 9.984, 8.111], [8.295, 7.852, 10.359], [0.877, 8.787, 18.674], [7.831, 7.16, 12.917], [0.076, 7.246, 5.019], [1.156, 9.618, 13.517], [6.92, 10.474, 6.031], [4.757, 9.507, 10.01], [5.449, 0.636, 6.365], [6.545, 5.991, 6.304], [3.705, 6.245, 10.792], [3.738, 6.014, 6.027], [5.057, 3.62, 7.779], [6.726, 3.735, 9.655], [7.717, 6.801, 5.548], [5.443, 2.107, 5.685], [2.614, 6.814, 5.194], [1.752, 9.341, 5.66], [10.089, 6.26, 11.63], [5.653, 4.68, 8.842], [9.348, 0.839, 7.003], [1.266, 7.563, 7.387], [3.373, 9.038, 12.292], [9.539, 5.99, 6.992], [3.376, 6.123, 7.612], [2.741, 1.084, 12.51], [8.139, 4.186, 10.313], [9.103, 8.836, 6.133], [4.746, 8.884, 11.496], [10.018, 9.687, 9.627], [10.342, 3.314, 7.032], [1.689, 10.156, 10.736], [5.42, 2.205, 13.256], [9.23, 7.217, 5.948], [3.176, 2.129, 11.311], [8.184, 6.874, 14.557], [4.587, 5.195, 9.923], [9.169, 4.49, 9.094], [0.321, 0.428, 10.287], [4.172, 0.146, 8.99], [2.11, 10.084, 12.327], [6.034, 3.561, 13.932], [7.55, 5.55, 11.091], [3.158, 5.606, 12.137], [8.603, 6.764, 11.509], [7.96, 9.428, 8.228], [0.34, 1.581, 9.104], [7.75, 10.323, 10.821], [6.523, 4.466, 5.736], [3.907, 4.44, 5.599], [3.986, 0.092, 5.845], [8.469, 9.33, 9.755], [1.427, 7.761, 5.77], [8.323, 10.082, 6.801], [4.415, 2.854, 12.161], [4.927, 7.252, 11.319], [5.176, 6.732, 5.837], [1.083, 5.178, 8.423], [6.45, 5.825, 7.954], [5.37, 0.556, 7.984], [7.526, 2.026, 19.789], [0.482, 3.57, 13.733], [7.542, 4.414, 22.159], [7.6, 8.744, 18.315], [5.949, 9.858, 18.597], [7.765, 0.72, 18.266], [7.542, 8.195, 23.538], [0.547, 6.948, 21.957], [4.042, 4.42, 22.169], [5.793, 5.53, 22.442], [4.04, 8.198, 23.544], [9.268, 5.8, 20.349], [5.792, 0.286, 22.451], [0.542, 4.419, 22.168], [9.292, 1.649, 23.931], [7.557, 3.414, 18.234], [2.291, 1.654, 23.938], [4.042, 2.95, 23.562], [5.792, 1.651, 23.928], [0.468, 7.068, 19.74], [7.592, 7.271, 19.828], [9.226, 3.178, 20.203], [2.292, 9.346, 23.975], [2.292, 4.098, 23.981], [2.527, 7.354, 15.889], [2.322, 0.539, 20.301], [9.288, 4.094, 23.98], [0.545, 9.673, 22.158], [4.035, 1.7, 21.975], [5.885, 8.345, 20.088], [2.291, 6.903, 23.922], [2.212, 3.2, 20.002], [7.541, 1.696, 21.973], [9.608, 9.867, 16.557], [9.321, 8.333, 20.053], [5.727, 5.785, 20.259], [7.655, 5.299, 14.592], [5.909, 4.645, 18.457], [1.376, 2.217, 15.929], [4.03, 6.949, 21.958], [9.413, 9.825, 18.625], [0.544, 8.196, 23.543], [5.794, 9.342, 23.97], [2.292, 0.292, 22.456], [7.542, 9.669, 22.152], [0.598, 0.879, 18.237], [4.461, 6.227, 17.989], [4.04, 9.673, 22.159], [2.348, 10.138, 18.328], [0.542, 2.949, 23.563], [3.808, 2.11, 19.97], [9.293, 6.899, 23.91], [0.48, 2.143, 19.899], [9.292, 5.53, 22.442], [2.292, 5.536, 22.447], [4.202, 7.17, 19.777], [5.833, 0.605, 20.189], [5.795, 4.096, 23.981], [4.845, 1.254, 14.485], [9.705, 7.119, 14.892], [5.79, 6.902, 23.909], [0.544, 1.701, 21.976], [7.542, 2.947, 23.559], [3.97, 8.962, 18.663], [9.35, 0.612, 20.278], [9.291, 9.339, 23.968], [2.351, 6.418, 20.17], [9.226, 4.618, 18.653], [9.294, 0.286, 22.451], [4.618, 8.924, 15.112], [7.54, 6.942, 21.955], [3.701, 5.733, 16.076], [5.575, 3.127, 19.774], [2.471, 9.91, 16.34], [7.397, 3.766, 14.773], [1.089, 4.737, 12.032], [9.395, 2.138, 13.128], [3.59, 2.295, 16.136], [5.909, 5.536, 12.905], [0.577, 8.676, 15.357], [8.182, 10.451, 13.616], [3.282, 8.703, 15.809], [7.541, 5.914, 18.317], [7.129, 7.883, 15.264], [2.503, 6.895, 9.884], [0.045, 6.046, 18.149], [7.874, 0.452, 15.847], [3.631, 1.33, 18.124], [2.676, 4.246, 15.268], [4.798, 3.973, 16.888], [5.035, 10.364, 15.319], [5.006, 6.367, 14.729], [8.178, 2.49, 15.073], [0.596, 2.109, 17.203], [5.643, 7.793, 15.041], [0.089, 3.243, 18.076], [5.796, 0.097, 16.625], [5.961, 9.38, 12.446], [1.344, 3.446, 14.969]]}, "structure_after_r2SCAN": {"cell_angstrom": [10.5, 10.5, 29.0], "elements": "O O Si Si Si Si O Si O O O Si O O O O O O O O Si Si Si Si O O O O O O O Si O O O O O O Si O Si O O O Si Si Si Si O O Si Si Si O O O Si O O O O O O Si Si Si O O O O O O Hf O O O Hf O Hf O O Hf Hf O Hf O O O O Hf O Hf Hf O O O O O O O O O O O O O O O O Hf O O Hf Hf O Hf O O O O Hf Hf Hf O Hf Hf Hf Hf O O O O O O Hf O O O O Hf Hf O O Hf O O Be Ho Ho Ho Ho Ho O Be O O O O Ho O O O Be O O Be Be O O O Be", "tags": "010000111110011101010010010000100010011011011011111011111011000100110000112111222221222122211122112221212111111212222112121212211211222112112121111111111111111111111111111", "positions_angstrom": [[1.488, 1.186, 6.818], [3.734, 1.432, 9.888], [5.208, 3.607, 6.162], [2.001, 6.512, 8.383], [0.108, 1.765, 7.513], [2.524, 10.424, 6.592], [8.777, 3.384, 11.498], [7.195, 10.688, 12.154], [10.335, 1.015, 11.635], [1.977, 3.285, 10.723], [6.281, 1.523, 12.094], [10.142, 4.735, 7.812], [2.964, 9.984, 8.111], [8.103, 7.982, 10.317], [1.186, 9.813, 18.198], [7.944, 7.296, 12.801], [0.076, 7.246, 5.019], [1.315, 9.753, 13.599], [6.92, 10.474, 6.031], [4.806, 9.552, 9.989], [5.449, 0.636, 6.365], [6.545, 5.991, 6.304], [3.782, 6.334, 10.758], [3.738, 6.014, 6.027], [5.057, 3.62, 7.779], [6.732, 3.756, 9.656], [7.717, 6.801, 5.548], [5.443, 2.107, 5.685], [2.614, 6.814, 5.194], [1.752, 9.341, 5.66], [10.134, 6.494, 11.32], [5.653, 4.68, 8.842], [9.348, 0.839, 7.003], [1.266, 7.563, 7.387], [3.515, 9.248, 12.324], [9.539, 5.99, 6.992], [3.376, 6.123, 7.612], [2.685, 1.268, 12.39], [8.137, 4.208, 10.311], [9.103, 8.836, 6.133], [4.844, 8.998, 11.489], [10.048, 9.624, 9.667], [10.342, 3.314, 7.032], [1.724, 10.109, 10.746], [5.395, 2.524, 12.963], [9.23, 7.217, 5.948], [3.116, 2.276, 11.161], [8.237, 7.157, 14.453], [4.625, 5.248, 9.922], [9.19, 4.493, 9.107], [0.355, 0.389, 10.287], [4.172, 0.146, 8.99], [2.174, 10.212, 12.327], [6.182, 3.843, 13.558], [7.613, 5.619, 11.046], [3.2, 5.759, 12.109], [8.628, 6.895, 11.36], [7.96, 9.428, 8.228], [0.333, 1.532, 9.096], [7.796, 10.556, 10.664], [6.523, 4.466, 5.736], [3.907, 4.44, 5.599], [3.986, 0.092, 5.845], [8.466, 9.425, 9.732], [1.427, 7.761, 5.77], [8.323, 10.082, 6.801], [4.303, 3.13, 11.943], [4.974, 7.369, 11.247], [5.176, 6.732, 5.837], [1.083, 5.178, 8.423], [6.45, 5.825, 7.954], [5.37, 0.556, 7.984], [7.83, 3.102, 19.305], [0.6, 4.15, 13.393], [7.835, 5.571, 21.688], [7.849, 9.774, 17.862], [6.187, 10.878, 18.313], [8.008, 1.704, 17.862], [7.836, 9.352, 23.067], [0.84, 8.105, 21.485], [4.336, 5.576, 21.697], [6.086, 6.687, 21.971], [4.334, 9.354, 23.072], [9.594, 6.88, 19.833], [6.086, 1.443, 21.979], [0.836, 5.576, 21.697], [9.585, 2.806, 23.46], [7.875, 4.456, 17.742], [2.584, 2.81, 23.467], [4.335, 4.106, 23.091], [6.086, 2.808, 23.457], [0.761, 8.14, 19.277], [7.881, 8.3, 19.338], [9.543, 4.287, 19.684], [2.586, 10.503, 23.504], [2.585, 5.255, 23.51], [2.657, 8.187, 15.731], [2.576, 1.694, 19.849], [9.582, 5.251, 23.509], [0.838, 10.83, 21.687], [4.328, 2.857, 21.504], [6.18, 9.356, 19.691], [2.584, 8.06, 23.45], [2.484, 4.34, 19.51], [7.834, 2.853, 21.502], [9.847, 10.539, 16.202], [9.61, 9.406, 19.61], [6.07, 6.847, 19.782], [7.614, 5.622, 14.594], [6.211, 5.686, 17.954], [1.581, 2.95, 15.489], [4.324, 8.105, 21.486], [9.687, 10.876, 18.228], [0.837, 9.353, 23.072], [6.088, 10.499, 23.499], [2.586, 1.449, 21.985], [7.836, 10.826, 21.681], [0.805, 1.876, 17.808], [4.72, 7.209, 17.571], [4.334, 10.83, 21.687], [2.641, 11.196, 17.89], [0.835, 4.106, 23.092], [4.083, 3.254, 19.507], [9.587, 8.056, 23.439], [0.786, 3.232, 19.425], [9.586, 6.686, 21.971], [2.585, 6.693, 21.976], [4.472, 8.185, 19.336], [6.094, 1.737, 19.794], [6.089, 5.252, 23.51], [4.771, 1.833, 14.29], [9.766, 7.322, 14.818], [6.084, 8.059, 23.438], [0.837, 2.858, 21.504], [7.835, 4.104, 23.088], [4.168, 10.018, 18.46], [9.628, 1.734, 19.842], [9.584, 10.496, 23.497], [2.617, 7.433, 19.741], [9.535, 5.682, 18.111], [9.587, 1.443, 21.98], [4.851, 9.563, 14.879], [7.834, 8.099, 21.483], [3.846, 6.557, 15.753], [5.877, 4.214, 19.289], [3.128, 10.924, 15.969], [7.511, 4.047, 14.519], [1.196, 5.04, 11.599], [9.779, 2.396, 13.074], [3.774, 3.193, 15.724], [6.025, 5.867, 12.79], [0.569, 8.846, 15.437], [8.196, 10.848, 13.392], [3.43, 9.473, 15.403], [7.846, 6.954, 17.816], [7.304, 8.352, 15.042], [2.499, 6.883, 9.886], [0.303, 7.225, 17.587], [7.916, 0.757, 15.516], [3.858, 2.407, 17.715], [2.742, 5.103, 15.003], [5.0, 4.905, 16.491], [4.821, 11.061, 15.308], [5.117, 7.052, 14.339], [8.329, 2.794, 14.778], [0.781, 3.044, 16.74], [5.834, 8.447, 14.657], [0.397, 4.296, 17.522], [5.892, 0.868, 16.4], [6.152, 9.419, 12.339], [1.498, 4.216, 14.603]]}, "notes_on_the_results": {"known_limit": "Where our DFT code holds a lanthanide's 4f shell in the core, it uses pslibrary's PAW files with an added f projector. That projector was set by agreement with VASP, so a repeat in VASP isn't wholly independent. "}, "run_times": ["melt and quench of 2 cells with the learned potential PET-MAD, 64 runs (171 atoms): 2,297 to 5,352 s each on 4 vCPUs (AMD EPYC, Intel Xeon).", "r²SCAN relaxation in our DFT code, 128 runs (171 atoms): 134 to 730 s each on 16 vCPUs (AMD EPYC, Intel Xeon).", "HSE06 single point in our DFT code, 4 runs (171 atoms): 404 to 484 s each on 16 vCPUs (AMD EPYC)."]}